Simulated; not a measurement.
{"formula": "Sr2Pb2DyCu3O8", "space_group": "P4/mmm", "property": "relaxed structure and formation energy", "method": {"name": "r²SCAN", "program": "our DFT code", "known_error": "On compounds of trivalent lanthanides with 4f in the core in our tests, it missed measured volumes by 1.5% and five formation enthalpies by 0.1 eV per atom on average. Its competing phases and elements may have used any of our builds. Put on one zero, their energies agreed within 0.13 meV per atom in nine of ten, but about one magnetic run in fifty ended in another state."}, "notes": ["The values with spin–orbit coupling rest on a further run, with no atom moved and the spins started along c. All the others leave it out. In our tests on four compounds of Pb, formation energies lay 0.12 eV per atom below measured enthalpies on average without the coupling, and 0.03 below with it.", "The hull is built from a list of measured and predicted phases of these elements, in the same method. Most of those were relaxed by a learned potential and then loosely by DFT, which in a few left the potential's cell as it was.", "A label such as Cu1 counts that element's sites, in the structure's order.", "Our list of phases has no other structure of this formula, so none was compared.", "Dy is calculated as trivalent, with its 4f electrons held in the core, so their moment and levels are left out. Its PAW file is pslibrary's, regenerated with an added f projector that was set by agreement with VASP.", "Holding 4f in the core leaves false steps in formation energy from one lanthanide to the next. In our tests against measurement, and relative to La₂O₃, the sesquioxides in plain r²SCAN are bound too weakly by 0.4 eV for each Pr, 0.25 for Nd and 0.1 for Sm, and too strongly by up to 0.1 for Tb to Er and 0.2 for Tm. Gd's and Lu's, with 4f in the valence, are 0.15 and 0.2 too weak on that scale. The steps are smaller in alloys. The energy above the hull mostly cancels these steps. r²SCAN binds monovalent Cu in oxides too weakly against divalent Cu and the metal, by about 0.1 eV for each Cu atom in our test against measurement. So it makes Cu₂O unstable against CuO and Cu, though the real one is stable. A frozen 4f shell overstates the lanthanides' contraction. In our r²SCAN tests against measured cells, insulators' volumes were typically 2% too large with Pr or Nd and 1 to 2% too small with Dy to Tm, against 0.5% too large with Y, La or Lu.", "Its gap is called direct or indirect in the zone of the magnetic cell, which is twice as large as the crystal's primitive cell and folds its bands.", "Its values with spin–orbit coupling are our DFT code's without it, plus the changes that VASP finds in r²SCAN, since our DFT code can't add it with our PAW files that hold 4f electrons in the core.", "r²SCAN can choose the wrong magnetic order, or give one to a crystal that really has none."], "caution": "Some of these results are doubtful; see the notes after them.", "values": {"formation_energy_eV_per_atom": -1.929, "energy_above_hull_meV_per_atom": 13, "band_gap_eV": 0.49, "gap_is_direct": false, "least_direct_gap_eV": 0.66, "density_g_per_cm3": 7.8, "volume_Å3_per_atom": 14.25, "magnetic_order_without_4f_moments": "antiferromagnetic", "kind_of_order_is_decided_in_this_method": true, "net_moment_without_4f_moments_μB_per_formula_unit": 0.0, "formation_energy_with_spin_orbit_eV_per_atom": -1.904, "band_gap_with_spin_orbit_eV": 0.46, "dimensions_of_bonding": 3, "is_polar": false, "nearest_neighbours_Å": {"Cu–O": 1.84, "Pb–O": 2.15, "Dy–O": 2.39, "Sr–O": 2.57}, "neighbours": {"Sr": "9 O (1 at 2.57, 4 at 2.73 and 4 at 2.78 Å)", "Pb": "5 O (1 at 2.15 and 4 at 2.69 Å)", "Dy": "8 O at 2.39 Å [DyO₈ cube]", "Cu1": "2 O at 1.84 Å (180° apart)", "Cu2": "5 O (4 at 1.91 and 1 at 2.33 Å) [CuO₅ square pyramid]", "O1": "1 Cu at 1.84 Å, 1 Sr at 2.57 Å and 4 Pb at 2.69 Å", "O2": "1 Pb at 2.15 Å, 1 Cu at 2.33 Å (Pb–O–Cu 180°) and 4 Sr at 2.73 Å", "O3": "2 Cu at 1.91 Å (170° apart), 2 Dy at 2.39 Å and 2 Sr at 2.78 Å"}, "shortest_distances_of_other_pairs_Å": {"Dy–Cu": 3.14, "Pb–Cu": 3.23, "Cu–Cu": 3.24, "Sr–Cu": 3.26, "Sr–Dy": 3.47, "Pb–Pb": 3.57, "Sr–Pb": 3.76, "Sr–Sr": 3.8, "Dy–Dy": 3.8}, "lowest_mixture_of_other_formulas": [{"formula": "SrCuO2", "space_group": "Cmcm", "share_of_atoms": 0.5, "formation_energy_eV_per_atom": -1.941, "structure_is_from": "the Materials Project"}, {"formula": "PbO", "space_group": "P4/nmm", "share_of_atoms": 0.25, "formation_energy_eV_per_atom": -1.248, "structure_is_from": "the Materials Project"}, {"formula": "Dy2O3", "space_group": "Ia-3", "share_of_atoms": 0.156, "formation_energy_eV_per_atom": -3.911, "structure_is_from": "the Materials Project"}, {"formula": "CuO", "space_group": "C2/c", "share_of_atoms": 0.062, "formation_energy_eV_per_atom": -0.771, "structure_is_from": "the Materials Project"}, {"formula": "Cu", "share_of_atoms": 0.031}], "energy_above_that_mixture_meV_per_atom": 13}, "structure": {"cell": {"a": 3.801, "c": 15.772}, "sites": [["Sr", "2g", 0, 0, 0.22], ["Pb", "2h", 0.5, 0.5, 0.3868], ["Dy", "1a", 0, 0, 0], ["Cu", "1b", 0, 0, 0.5], ["Cu", "2h", 0.5, 0.5, 0.1027], ["O", "2g", 0, 0, 0.3832], ["O", "2h", 0.5, 0.5, 0.2502], ["O", "4i", 0, 0.5, 0.0917]], "relaxed_in": "r²SCAN", "before_relaxation": {"source": "a calculated one from the Materials Project", "space_group": "P4/mmm", "cell": {"a": 3.834, "c": 16.031}, "sites": [["Sr", "2g", 0, 0, 0.2204], ["Pb", "2h", 0.5, 0.5, 0.3869], ["Dy", "1a", 0, 0, 0], ["Cu", "1b", 0, 0, 0.5], ["Cu", "2h", 0.5, 0.5, 0.1035], ["O", "2g", 0, 0, 0.3836], ["O", "2h", 0.5, 0.5, 0.2503], ["O", "4i", 0, 0.5, 0.0908]]}}, "notes_on_the_results": {"notes": ["A learned potential took the relaxation's first steps, and DFT finished it. Its relaxation looked for no distortion of lower symmetry, except any that an order of spins or orbitals brings. A separate calculation of its harmonic phonons, in the same method, gave an imaginary mode. That may mean that the crystal would distort at 0 K, but in a metal or a magnet it can also be only an error of that calculation. These values are for the structure as given.", "Through its 9 O, Sr shares faces with 4 Sr, 1 Dy and 4 Cu, edges with 4 Pb, and corners with 4 Sr, 4 Dy and 1 Cu. Through its 5 O, Pb shares edges with 4 Sr and 4 Pb, and corners with 4 Pb (Pb–O–Pb 178°) and 5 Cu. Through its 8 O, Dy shares faces with 2 Sr, edges with 4 Dy and 8 Cu, and corners with 8 Sr. Through its 2 O, Cu1 shares corners with 2 Sr and 8 Pb. Through its 5 O, Cu2 shares faces with 4 Sr, edges with 4 Dy, and corners with 1 Pb and 4 Cu (Cu–O–Cu 170°).", "The formation energy is relative to fcc Sr (ferromagnetic in r²SCAN, unlike the real metal; the moments lower that metal by about 8 meV per Sr atom), fcc Pb, hcp Dy (taken without spin, though weak 5d moments would lower that metal by about 20 meV per atom in r²SCAN with 4f frozen), fcc Cu and O₂ molecules.", "The relaxed crystal is itself among the listed phases, one from the Materials Project, and the Materials Project or the COD lists a sample in its space group.", "In VASP's r²SCAN, the gap with spin–orbit coupling is 0.46 eV, against 0.49 eV without it. Spin–orbit coupling changes the gap by at most a third, and on average narrows the direct gaps by under a third of the least one, so the bands are taken not to be inverted by it. Its band edges weren't searched for again with spin–orbit coupling, so its gap with that may be too wide.", "Without a U, the gap in r²SCAN of a compound with moments on an open d shell can be several times too narrow."]}, "run_times": {"relaxation_and_ground_state": ["Our DFT code, r²SCAN single point, 7 runs (16 atoms): from 11 s (144 k-points, light settings) to 47 s (144 k-points, spin-polarised, light settings) on 4 vCPUs (AMD EPYC), summing to 2.5 min.", "Our DFT code, r²SCAN single point, 8 runs (spin-polarised): from 12 s (32 atoms, 72 k-points, light settings) to 33 s (32 atoms, 100 k-points) on 16 vCPUs, summing to 2.7 min.", "Our DFT code, r²SCAN relaxation, 4 runs (spin-polarised): from 19 s (16 atoms, 196 k-points, 5 steps) to 42 s (32 atoms, 100 k-points, 5 steps) on 16 vCPUs (AMD EPYC), summing to 1.9 min.", "Our DFT code, r²SCAN single point with band energies, 5 runs (32 atoms, 100 k-points, spin-polarised): from 27 s (bands at 7 k-points) to 51 s (bands at 42 k-points) on 16 vCPUs (AMD EPYC), summing to 2.7 min."]}}